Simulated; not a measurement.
{"formula": "MgMn2O4", "space_group": "I4_1/amd", "property": "surface energy and band edges", "of": {"face": "(1 0 3)", "terminations": ["Mn, with 4 O at 0.70 Å beneath it as cut", "4 O, with Mg at 0.32 Å beneath it as cut"]}, "method": {"name": "r²SCAN+U (U = 1.7 eV on Mn) on a slab", "program": "dft"}, "notes": ["The cut breaks 16.1 Mn–O (1.92 to 2.30 Å) and 3.6 Mg–O (1.98 Å) bonds per nm², for the two new faces together.", "The slab's two sides differ, so its energy and stress are their means, and any pair of numbers is in the order of the terminations.", "With a U, the d or f electrons at a face may have several states, and no other was sought.", "The slab is bare and stoichiometric. A learned potential (PET-OMat) chose its cut.", "The remaining notes are on the crystal's structure and ground state.", "In our tests on oxides, the gap in r²SCAN with a U missed measured ones by 0.5 eV on average, and was about as often too wide as too narrow.", "r²SCAN+U can choose the wrong magnetic order, or give one to a crystal that really has none."], "caution": "Some of these results are doubtful; see the notes after them.", "values": {"mean_surface_energy_J_per_m2": null, "ionisation_energy_eV": null, "electron_affinity_eV": null}, "structure": {"origin_choice": 2, "cell": {"a": 5.727, "c": 9.332}, "sites": [["Mg", "4a", 0, 0.75, 0.125], ["Mn", "8d", 0, 0, 0.5], ["O", "16h", 0, 0.0243, 0.2538]], "relaxed_in": "r²SCAN+U (U = 1.7 eV on Mn)", "starting_structure": "a measured one from the Crystallography Open Database", "slab": {"atoms": 84, "thickness_A": 16.4, "surface_cell": {"a": 5.73, "b": 10.17, "gamma": 106.0}}}, "ground_state": {"method": "r²SCAN+U", "program": "dft", "energy_above_hull_meV_per_atom": 0, "magnetic_order": "antiferromagnetic"}, "notes_on_the_results": {"notes": ["As cut, the slab has an electric field inside, from a polar cut or from charge that passes between its sides, and it wasn't relaxed. Another termination of this face needn't have one. Such a field tilts a slab's levels, and makes its energy depend on its thickness. So its figures are unreliable, and none is given as a value.", "The remaining notes are on the crystal's structure and ground state.", "In its magnetic order, a distortion strains the crystal by up to 0.3%, which is averaged out in the structure that is given."], "on_the_method": {"known_error": "None applies, since it gives no value."}}, "run_times": {"this_property": ["The learned potential PET-OMat, first guess at the structure, which DFT may not use (14 atoms): 7 s on 4 vCPUs (Intel Xeon).", "The learned potential PET-OMat, screening and relaxations of candidate slabs, 3 runs (at most 96 atoms): from 77 s (1 face) to 5.8 min (13 faces) on 16 vCPUs, summing to 11 min.", "r²SCAN+U relaxation in a fixed cell, 14 runs (spin-polarised): from 17 s (14 atoms, 72 k-points, 5 steps) to 10 min (84 atoms, 28 k-points, cell with vacuum, 6 steps) on 16 vCPUs (AMD EPYC), summing to 48 min.", "r²SCAN+U single point, 23 runs (spin-polarised): from 15 s (28 atoms, 54 k-points) to 13 min (70 atoms, 81 k-points, cell with vacuum) on 16 vCPUs (AMD EPYC), summing to 72 min.", "r²SCAN+U single point, 2 runs (14 atoms, spin-polarised): 20 s (72 k-points) and 24 s (96 k-points) on 4 vCPUs (AMD EPYC).", "r²SCAN+U single point, 3 runs (spin-polarised, cell with vacuum): from 6.6 min (84 atoms, 60 k-points) to 66 min (140 atoms, 45 k-points) on 32 vCPUs (AMD EPYC), summing to 79 min.", "r²SCAN+U single point with band energies, 3 runs (spin-polarised, cell with vacuum): from 10 min (140 atoms, 9 k-points, bands at 20 k-points) to 13 min (84 atoms, 60 k-points, bands at 22 k-points) on 16 vCPUs (AMD EPYC), summing to 35 min.", "r²SCAN+U single point with band energies (14 atoms, 4×4×4 k-mesh, bands at 1 k-point, spin-polarised): 13 s on 4 vCPUs (AMD EPYC).", "HSE06 single point with band energies (14 atoms, 4×4×4 k-mesh, bands at 4 k-points, spin-polarised): 1.9 min on 16 vCPUs (Intel Xeon).", "HSE06 single point, 2 runs (84 atoms, spin-polarised, cell with vacuum): 69 min (4 k-points) and 1.7 h (6 k-points) on 32 vCPUs (AMD EPYC).", "HSE06 single point, unfinished (56 atoms, 8 k-points, spin-polarised, cell with vacuum): 10 h on 16 vCPUs (AMD EPYC).", "Together these used 338 vCPU-hours.", "These runs were for 6 cuts of its faces together."]}}